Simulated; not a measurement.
{"formula": "TiTa3Ga2C2", "space_group": "P3m1", "property": "plasma frequency and Fermi velocity", "method": {"name": "r²SCAN", "program": "The DFT code and BoltzTraP2 26.3.1", "known_error": "In our tests on 28 metals, its plasma frequencies missed the measured ones by 13% in the median and were mostly too high, most of all in the magnets Fe and FeSn, at 1.7 and 2.6 times the measured."}, "notes": ["BoltzTraP2 interpolated the bands from 552 irreducible k-points. The sums over the Fermi surface are at 300 K, without spin–orbit coupling. The plasma frequency is Drude's, unscreened. All electrons are taken to have one mean free path λ, which isn't calculated. Correlations that make electrons heavier are left out."], "structure": {"cell": {"a": 3.089, "c": 13.548}, "sites": [["Ti", "1a", 0, 0, 0], ["Ta", "1a", 0, 0, 0.3197], ["Ta", "1b", "1/3", "2/3", 0.5024], ["Ta", "1b", "1/3", "2/3", 0.8233], ["Ga", "1a", 0, 0, 0.6627], ["Ga", "1b", "1/3", "2/3", 0.1581], ["C", "1c", "2/3", "1/3", 0.4108], ["C", "1c", "2/3", "1/3", 0.9164]], "relaxed_in": "r²SCAN", "starting_structure": "a calculated one, made by putting other elements into a structure from the Materials Project or the Crystallography Open Database and relaxing it with the learned potential PET-OMat"}, "values": {"plasma_frequency_eV": 4.0, "rms_fermi_velocity_1e5_m_per_s": 4.89, "resistivity_times_mean_free_path_1e-16_ohm_m2": 16.3, "lowest_plasma_frequency_eV": 2.75, "highest_plasma_frequency_eV": 4.5, "resistivity_times_mean_free_path_along_best_axis_1e-16_ohm_m2": 13.4, "resistivity_times_mean_free_path_along_worst_axis_1e-16_ohm_m2": 28.7}, "ground_state": {"method": "r²SCAN", "program": "dft", "energy_above_hull_meV_per_atom": 10, "magnetic_order": "none"}, "notes_on_the_results": {"notes": ["The plasma frequency is 4.50 eV in the ab plane and 2.75 along c, with a root mean square of 4.00. On their own k-mesh, these sums have 0.36 states per eV and atom at the Fermi level.", "The resistivity times λ is 13.4 × 10⁻¹⁶ Ω m² in the ab plane and 28.7 along c, with a harmonic mean of 16.3.", "The remaining notes are on the crystal's structure and ground state.", "The crystal lies 10 meV per atom above another structure of this formula, one from our own calculations in space group Pmc2_1."]}, "run_times": {"this_property": ["r²SCAN single point with band energies, 2 runs (8 atoms, 441 k-points): 20 s (bands at 100 k-points) and 29 s (bands at 181 k-points) on 4 vCPUs (AMD EPYC).", "r²SCAN single point with band energies, 3 runs (8 atoms, 441 k-points): from 13 s (bands at 320 k-points) to 20 s (bands at 552 k-points) on 16 vCPUs (AMD EPYC), summing to 48 s.", "BoltzTraP2, band interpolation and Boltzmann transport, 3 runs (8 atoms, 6 bands): from 4 s (100 irreducible k-points) to 5 s (552 irreducible k-points) on 4 vCPUs (AMD EPYC), summing to 13 s.", "Together these used 17 vCPU-minutes."]}}